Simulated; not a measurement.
{"formula": "BaScMg2", "space_group": "P4/mmm", "property": "plasma frequency and Fermi velocity", "method": {"name": "r²SCAN", "program": "The DFT code and BoltzTraP2 26.3.1", "known_error": "In our tests on 28 metals, its plasma frequencies missed the measured ones by 13% in the median and were mostly too high, most of all in the magnets Fe and FeSn, at 1.7 and 2.6 times the measured."}, "notes": ["BoltzTraP2 interpolated the bands from 165 irreducible k-points. The sums over the Fermi surface are at 300 K, without spin–orbit coupling. The plasma frequency is Drude's, unscreened. All electrons are taken to have one mean free path λ, which isn't calculated. Correlations that make electrons heavier are left out.", "These are the figures of the magnetic order that is given, and can change much with that order."], "caution": "The crystal's structure or ground state is in some doubt; see the notes after the results.", "structure": {"cell": {"a": 3.789, "c": 8.598}, "sites": [["Ba", "1a", 0, 0, 0], ["Sc", "1b", 0, 0, 0.5], ["Mg", "2h", 0.5, 0.5, 0.3081]], "relaxed_in": "r²SCAN", "starting_structure": "a calculated one from the Alexandria database"}, "values": {"plasma_frequency_eV": 3.39, "rms_fermi_velocity_1e5_m_per_s": 4.04, "resistivity_times_mean_free_path_1e-16_ohm_m2": 18.3, "lowest_plasma_frequency_eV": 2.84, "highest_plasma_frequency_eV": 3.64, "resistivity_times_mean_free_path_along_best_axis_1e-16_ohm_m2": 16.4, "resistivity_times_mean_free_path_along_worst_axis_1e-16_ohm_m2": 23.7, "spin_polarisation_of_current_percent": -10}, "ground_state": {"method": "r²SCAN", "program": "dft", "energy_above_hull_meV_per_atom": 92, "magnetic_order": "ferromagnetic", "kind_of_order_is_decided_in_this_method": false}, "notes_on_the_results": {"notes": ["The plasma frequency is 3.64 eV in the ab plane and 2.84 along c, with a root mean square of 3.39.", "The resistivity times λ is 16.4 × 10⁻¹⁶ Ω m² in the ab plane and 23.7 along c, with a harmonic mean of 18.3.", "The mean plasma frequency is 2.28 eV for the majority spin and 2.52 eV for the minority spin, which add in squares. In these sums the two spins have 0.37 and 0.47 states per eV and atom, with root-mean-square velocities of 4.08 and 4.01 × 10⁵ m/s. With one relaxation time, the current's spin polarisation is 10%, in favour of the minority spin.", "The remaining notes are on the crystal's structure and ground state.", "The magnetic order is undecided, since the lowest states are too close to rank with confidence. DFT often gives a metal weak moments that the real one lacks, so this one's may not be real."]}, "run_times": {"this_property": ["r²SCAN single point with band energies, 3 runs (4 atoms, 1,800 k-points, spin-polarised): from 15 s (bands at 72 k-points) to 28 s (bands at 320 k-points) on 16 vCPUs (Intel Xeon), summing to 58 s.", "BoltzTraP2, band interpolation and Boltzmann transport, 2 runs (4 atoms, 10 bands): 8 s (72 irreducible k-points) and 9 s (165 irreducible k-points) on 4 vCPUs (Intel Xeon).", "Together these used 17 vCPU-minutes."]}}